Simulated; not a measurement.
{"step": "Al(CH3)2Cl* → Al(CH3)Cl* + CH3*", "covered_by": "CH2CHCH2*, 3 in the cell, or 3.0 a nm²", "face": "RhAl(110)", "about": "Part of a network of reactions for the thermal atomic layer deposition of RhAl on itself. The slab was cut from the crystal at rev-vdW-DF2's lattice (a = 2.990 Å), and is 6.4 Å thick, with its lowest 50% of atoms held and Al and Rh outermost. In rev-vdW-DF2 it had the lowest surface energy of 8 endings of 5 low-index faces that aren't polar, each in its smallest cell, at chemical potentials midway between those of the film's equilibria with its two neighbouring solids. In rev-vdW-DF2's tests of this slab with Cl, CO and an adatom, a finer k-mesh than the energies' moved an energy of adsorption by up to 0.04 eV (2.3%), a wider cell (where the site was the same) by 0.009 eV (0.5%), and more held layers by 0.06 eV (3.7%), where the percentages are of those energies' mean size.", "method": "Plane-wave PAW DFT in our DFT code. rev-vdW-DF2 made the structures and vibrations, from starts that learned potentials proposed, and r²SCAN+rVV10, optB88-vdW and RPBE are single points on those structures. optB88-vdW is close kin to rev-vdW-DF2, so their agreement shows little. RPBE has no dispersion, so it binds large fragments too weakly, to the slab and to each other. A star marks what is adsorbed. Energies are electronic, with no zero-point energy unless they say so. PET-MAD ran with D3 dispersion. The slab is Al32Rh32, with its lowest 32 atoms held, in a cell of 1.01 nm² by 25 Å, with a dipole correction. Its k-mesh is 2×2 shifted for structures and 3×3 for energies, which are extrapolated from a Gaussian smearing of 0.2 eV. Each energy had a search for lower electronic states. rev-vdW-DF2's also tested for a magnet, and the other methods have spin only where it found one. In a bond or a structure the slab's atoms are marked (s) and the layer's (l), and z is from the slab's highest atom under the layer alone. Atoms count as bonded within 1.22 times the sum of their covalent radii plus 0.1 Å, and hollows of different stacking aren't told apart. Wavenumbers are with the slab held still, so by the reduced mass the stretch of a bond to one of its atoms is too low, by up to about half where that atom is much the lighter. The layer is held still too, so the stretch of a heavy atom's bond to one of its light atoms can be several times too low. The layer's copies are spectators, and whatever the equation names is added to them. Every structure has that same count, which stay whole on the slab but are arranged anew, and its energy is taken against the layer alone, as its own search arranged it, which needn't be the lowest way. What is added can squeeze the spectators into the rest of a small cell, which can cost more than on a wide face at this coverage. Only a metal atom that is added, bare or in a complex, may bond to spectators, and not if one of its ligands is their like. Any other bond to one counts as another species, and so as another step. Whether such a layer would form, or last at a process's temperature, isn't tested here. Each reactant and product is at its lowest found, in a cell of its own with the whole layer. But Al(CH3)2Cl* was sought by landing the free molecule, so a lower form may lie behind a barrier. A path may pass through such a form, and the values still count from the given one.", "the_layer_alone_in_rev-vdW-DF2": {"copies_by_their_bonds": {"C to 1 Rh (×3)": 3}}, "search": "The learned potential PET-MAD began 18 scans and 40 guesses with the bonds half made, tried tops in 64 further arrangements of the spectators, and refined the lowest. DFT tried 2 of its lowest paths, and a lower one may exist. Moves between sites, of the spectators too, are taken to be faster than the step.", "known_errors": ["Against 15 barriers of small molecules on Ru, Rh, Ir and NiAl, derived from measurements (three are those of functionals that match molecular beams, one of them RPBE), the mean absolute error was 0.41 eV (46% of the mean size) in rev-vdW-DF2, 0.50 (55%) in r²SCAN+rVV10, 0.35 (39%) in optB88-vdW and 0.16 (18%) in RPBE. On average rev-vdW-DF2 put the 7 from the gas 0.56 eV (77%) too low, the 5 splittings on the surface 0.29 eV (31%) too low and the 3 recombinations 0.28 eV (22%) too high. In rev-vdW-DF2, 29 differences between them of over 0.2 eV (0.87 on average) were 58% off, and 86% had the right sign. So rev-vdW-DF2 missed our pass mark (0.2 eV and 25%, with differences under 50% off and 85% right in sign). RPBE met it. Trends between faces are barely tested. No measured case had a halogen, a precursor or a large ligand, or was on Mo or a silicide.", "In all 26 whole reactions that were checked against tabulated enthalpies (of metal halides, carbonyls and RuO₄), all four methods put the way from the gaseous precursor to the film too far uphill, by a mean 1.6 to 1.9 eV a molecule (47% to 57% of the mean size). Their spread doesn't show this error, and how it's shared among the steps is unknown.", "That check is of clean faces. Among spectators only two values were checked, water's binding among O on Ru and CO's barrier to burning among O on Rh (with 0.44 of a layer, against the measured 0.5), and the mean absolute error was 0.18 eV (20% of the mean size) in rev-vdW-DF2, 0.33 (37%) in r²SCAN+rVV10, 0.18 (21%) in optB88-vdW and 0.27 (30%) in RPBE. These are too few for a pass.", "A lower arrangement may exist. A fragment that is no step's reactant has seldom had such a start.", "Of 161 random states and tops on covered faces, a search twice as long from another seed found one lower by over 0.1 eV for 29 (18%), by 1.12 eV at most, and only a higher one for 25. It found one for 1 of the 2 that had none.", "In 14 random cases with no spin in the narrower cells, VASP's r²SCAN+rVV10 gave the saddles' heights over their two ends within 0.008 eV of this program's on average (1.0% of their mean size), and 0.04 eV at worst."], "outcome": "The top is a saddle that was converged on DFT's forces, with a negative curvature along its mode. DFT relaxations from its two sides gave the structures before and after it. Those could stop at 0.05 eV/Å, so either may be a shelf and no true minimum.", "top_above_the_reactants_eV": {"covered": {"r²SCAN+rVV10": 1.01, "optB88-vdW": 0.84, "RPBE": 0.65}, "clean": {"rev-vdW-DF2": 0.0, "r²SCAN+rVV10": 0.02, "optB88-vdW": 0.01, "RPBE": 0.02}}, "top_above_the_free_molecule_eV": {"covered": {"r²SCAN+rVV10": -0.71, "optB88-vdW": -0.68, "RPBE": 0.7, "signs": "differ, but only by RPBE's"}, "clean": {"rev-vdW-DF2": -1.62, "r²SCAN+rVV10": -1.84, "optB88-vdW": -1.56, "RPBE": -0.54}}, "rise_of_the_top_from_the_clean_face_eV": {"r²SCAN+rVV10": 1.13, "optB88-vdW": 0.88, "RPBE": 1.24, "signs": "agree"}, "entrance": "PET-MAD pressed the molecule through the layer onto the slab and lifted it off in several ways, and DFT relaxed only the highest point of the lowest one or two, with the height of its centre held and springs that keep its bonds from stretching far, which can raise it. A point whose layer then moved by over 0.8 Å is passed over, so the easiest way in may be lower. It lay 4.5 Å from the slab, and at -0.28 eV against the free molecule in rev-vdW-DF2. So no clear barrier over the gas was seen, but the potential may hide one further in. The layer moved by up to 0.3 Å in that relaxation, so a point further in may lie higher.", "rates": {"about": "By transition-state theory, at kT/h over the highest in free energy of the top and the two sides, with no tunnelling, diffusion or count of equivalent paths. Where two fragments meet, a constant is per site, and is to be multiplied by both coverages. The adsorbate's atoms vibrate harmonically on a rigid slab, with imaginary modes and those under 50 cm⁻¹ raised to that, which understates the entropy of what is loosely bound. They leave out the layer's own vibrations and the entropy of its arrangements. The products apart have no energy here, so no rise to them is counted.", "°C": [200, 300, 400], "forward": {"rev-vdW-DF2_zero_point_change_to_the_top_eV": 0.02, "rev-vdW-DF2_prefactor_over_the_top_at_300_°C_per_s": "9.2e+11", "log10_rate_constant_per_s": {"rev-vdW-DF2": [2.1, 3.8, 5.0], "r²SCAN+rVV10": [1.0, 2.9, 4.3], "optB88-vdW": [2.8, 4.4, 5.5], "RPBE": [4.8, 6.1, 6.9], "range": [3.8, 3.2, 2.6], "range_without_RPBE": [1.8, 1.5, 1.2]}}, "from_the_gas": {"about": "Of an ideal gas that is trapped at every collision, and then either leaves or takes this step, on 15 sites a nm². It assumes a free way to where the path begins, which may be a ready hole in the layer, so the real chance may be orders of magnitude lower.", "collisions_per_site_and_s_at_10_Pa": [8400.0, 7600.0, 7000.0], "log10_chance_per_collision_if_the_way_in_is_free": {"rev-vdW-DF2": [-1.4, -2.3, -2.8], "r²SCAN+rVV10": [-0.2, -1.0, -1.8], "optB88-vdW": [-0.4, -1.3, -2.0], "RPBE": [-14.9, -13.4, -12.3], "range": [14.7, 12.4, 10.5], "range_without_RPBE": [1.2, 1.3, 1.0]}}}, "in_rev-vdW-DF2": {"apart": {"Al(CH3)2Cl*": "Al to 1 Rh; Cl to 1 Rh", "CH3*": "C to 1 Rh"}, "along_the_path": {"before": {"eV_against_the_top_on_the_structures_mesh": -0.02, "parting_Al1–C6_Å": 2.36, "bonded": "Al to 2 Al and 2 Rh; C to 1 Rh"}, "top": {"eV_against_the_top_on_the_structures_mesh": 0.0, "parting_Al1–C6_Å": 2.64, "bonded": "Al to 1 Al and 1 Rh; C to 1 Rh"}, "after": {"eV_against_the_top_on_the_structures_mesh": -0.04, "parting_Al1–C6_Å": 3.34, "bonded": "Al to 1 Rh; C to 1 Rh"}}, "at_the_top": {"bonds_to_the_slab_Å": {"Al1–Rh(s)": [2.41], "Al1–Al(s)": [3.1], "C6–Rh(s)": [2.2]}, "own_bonds_Å": {"Al1–C2": 1.98, "Al1–Cl10": 2.2}, "bader_charge_e": 0.22, "bader_charges_e": {"Al1": 2.09, "C2": -0.68, "C6": -0.27, "Cl10": -0.82}, "work_function_eV": {"the_layer_alone": 3.93, "with_it": 4.71}, "wavenumbers_cm-1": "22i 68 99 116 131 160 197 225 258 267 316 382 417 603 631 645 666 680 1163 1178 1391 1402 1402 1459 2866 2927 2981 2997 3011 3026", "to_the_nearest_spectators_Å": ["H4–H(l) 2.02", "Cl10–H(l) 2.39", "C6–H(l) 2.59"]}}, "run_times": ["a search for a fragment's layers with the learned potential PET-MAD (144 atoms): 6,071 s on 16 vCPUs (AMD EPYC).", "anneals by molecular dynamics, and relaxations with a learned potential, and not DFT (88 atoms): 100 s on one shared H100.", "relaxations with a learned potential, and not DFT (88 atoms): 2 s on one shared H100.", "rev-vdW-DF2 relaxation of a slab in our DFT code, 4 runs (88 atoms): 99 to 197 s each on 16 vCPUs (AMD EPYC).", "rev-vdW-DF2 single point on a slab in our DFT code, with a search for lower electronic states, 3 runs (88 to 98 atoms): 27 to 237 s each on 16 vCPUs (AMD EPYC, Intel Xeon).", "a search for a fragment's poses with the learned potential PET-MAD (74 atoms): 613 s on 16 vCPUs (AMD EPYC).", "a search for a step's saddles with the learned potential PET-MAD, 2 runs (74 to 98 atoms): 648 to 1,658 s each on 16 vCPUs (Intel Xeon).", "a search for a fragment's poses among spectators with the learned potential PET-MAD (98 atoms): 923 s on 16 vCPUs (Intel Xeon).", "rev-vdW-DF2 search for a saddle and its ends in our DFT code, with the learned potential PET-MAD choosing the steps (98 atoms): 533 s on 16 vCPUs (AMD EPYC).", "r²SCAN+rVV10 single point on a slab in our DFT code, with a search for lower electronic states, 2 runs (88 to 98 atoms): 106 to 136 s each on 16 vCPUs (AMD EPYC).", "optB88-vdW single point on a slab in our DFT code, with a search for lower electronic states, 2 runs (88 to 98 atoms): 46 to 48 s each on 16 vCPUs (AMD EPYC).", "RPBE single point on a slab in our DFT code, with a search for lower electronic states, 2 runs (88 to 98 atoms): 30 to 42 s each on 16 vCPUs (AMD EPYC).", "rev-vdW-DF2 force constants of an adsorbate by finite differences in our DFT code, 2 runs (98 atoms): 383 to 577 s each on 16 vCPUs (AMD EPYC, Intel Xeon)."]}